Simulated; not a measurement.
{"formula": "BiRhO3", "space_group": "Pnma", "property": "point defect", "of": {"defect": "O vacancy", "site": ["O", "8d", 0.1865, 0.5428, 0.6723]}, "method": {"name": "r²SCAN supercell at one k-point, searched from several starting structures in PBEsol, corrected for its size, and set against HSE06's band edges", "program": "VASP 6.6.1, with our DFT code for the band edges and the permittivity, and pydefect 0.10.1 for the correction", "known_error": "Seven anion vacancies' levels were 0.6 eV from measured ones on average; formation energies were 0.5 eV off for Schottky and Frenkel pairs, nearly all in halides, and a like calculation of neutral oxygen vacancies was 0.8 eV off."}, "notes": ["O₂ is taken as no richer than at 1000 K and 1 bar, and all else is at 0 K.", "The remaining notes are on the crystal's structure and ground state.", "A real form can lie above another if it is made at high pressure or temperature. DFT can also misrank two forms, as r²SCAN puts rutile above anatase, and hcp Co above bcc."], "caution": "Some of these results are doubtful; see the notes after them.", "values": {"host_band_gap_eV": 1.71, "stable_charges": [0, -1, -2], "transition_levels": [{"charges": "0/-1", "above_valence_band_eV": 1.03, "below_conduction_band_eV": 0.68}, {"charges": "-1/-2", "above_valence_band_eV": 1.54, "below_conduction_band_eV": 0.17}], "formation_energy_with_fermi_level_at_valence_band_top_eV": {"0": 1.59, "-1": 2.62, "-2": 4.16}, "formation_energy_with_fermi_level_in_mid_gap_eV": 1.59, "growth_for_these_energies": {"favours_the_defect": "most", "chemical_potentials_from_elements_at_0_K_eV": {"O": -1.52}, "in_equilibrium_with": ["the phases into which the crystal would decompose, in its place", "elemental Rh", "solid Bi₂O₃ from the Materials Project", "solid Bi₁₂Rh₁₂O₄₁ from the Materials Project"]}, "unpaired_electrons": {"0": 0, "-1": 1, "-2": 0}, "capture_of_a_carrier": {"charge_before": -1, "captures": "hole", "zero_phonon_line_eV": 1.03, "relaxation_energy_eV": 0.21, "mean_phonon_energy_meV": 31, "huang_rhys_factor": 6.6, "classical_barrier_to_nonradiative_capture_eV": 0.82, "emission_peak_if_radiative_eV": 0.82, "emission_width_at_300_K_eV": 0.26}}, "structure": {"cell": {"a": 5.853, "b": 7.756, "c": 5.361}, "sites": [["Bi", "4c", 0.0632, 0.25, 0.4846], ["Rh", "4a", 0, 0, 0], ["O", "4c", 0.4589, 0.25, 0.618], ["O", "8d", 0.1865, 0.5428, 0.6723]], "relaxed_in": "r²SCAN", "starting_structure": "a calculated one from the Materials Project"}, "ground_state": {"method": "r²SCAN", "program": "our DFT code", "energy_above_hull_meV_per_atom": 26, "magnetic_order": "none"}, "notes_on_the_results": {"notes": ["Charges from +2 to −2 were calculated, in a supercell of 80 atoms whose images lie 10.7 Å apart. There, at one mean-value k-point, away from Γ, VASP relaxed eleven defect structures with PBEsol, and then, with r²SCAN, the best at each charge that the defect held. A relaxation stops, often at its first step in the second functional, once it is predicted to gain under 4 meV more in the first or 8 meV in the second, and that gain is counted. One that runs out of steps may have up to 50 meV left. The size correction (after Kumagai and Oba) uses a static permittivity of 29 to over 200 by axis. Of two sites it is on the one that is lowest at a charge of +2, by 0.23 eV in PBEsol. Its other charges were started only there, and on another site its levels may differ.", "Aligned by the mean electrostatic potential, HSE06's valence-band top lies 0.77 eV below r²SCAN's, and its conduction-band bottom 0.32 eV above r²SCAN's, whose gap is 0.62 eV with the supercell's settings. These values leave out spin–orbit coupling, which narrows the ground state's gap by 0.03 eV. Unless it is said below, a deep level stays put while those edges move, so its depth changes by that edge's shift.", "At a charge of 0, its 2 nearest Rh (at first 2.09 Å away) move about 0.1 Å inwards, and its nearest Bi (at first 2.33 Å away) moves by under 0.05 Å on average. At a charge of −1, with one unpaired electron and 74% of the atoms' spin on two Rh, its 2 nearest Rh (at first 2.09 Å away) move about 0.2 Å inwards, and its nearest Bi (at first 2.33 Å away) moves by under 0.05 Å on average. At a charge of −2, its 2 nearest Rh (at first 2.09 Å away) move about 0.2 Å inwards, and its nearest Bi (at first 2.33 Å away) moves about 0.2 Å inwards.", "These energies put the crystal 26 meV per atom above its competing phases of other formulas, which is within the functional's error, so it is taken as level with them, which narrows the chemical potentials' range or fixes them.", "At a charge of −1 the defect can capture a hole from the valence-band top, which frees 1.03 eV. The atoms then move, by 2.0 amu^½ Å in mass-weighted distance, and give 0.21 eV to phonons, so the emission peaks at 0.82 eV. Of that relaxation, 0.08 eV is the correction for the cell's size, mostly for the ions' polarisation beyond it. The motion and its forces are only those within the cell. By the forces that set off that motion, the phonons' mean energy is 31 meV, and so the Huang–Rhys factor is 6.6. That makes the band 0.19 eV wide at half its height in the cold, and 0.26 eV at 300 K. The two states' parabolas cross 0.82 eV up, which is the classical barrier to capture without light. Any error in HSE06's gap passes into these energies. Stiff modes rule the phonons' mean energy, so the Huang–Rhys factor is a lower bound. In our tests in GaN, this method's emission peaks were 0.15 to 0.9 eV too low.", "That near the conduction-band bottom, and at so high a charge, (−1/−2) may not lie in the gap at all, given the error of the correction for the cell's size.", "The level (−1/−2) lies inside r²SCAN's own conduction band, and would leave the gap if it moved with that edge to HSE06's.", "The remaining notes are on the crystal's structure and ground state.", "Another structure of this formula, one built by analogy with a form of CaRhO₃, in space group Cmcm, lies 25 meV per atom below the crystal.", "In our tests on compounds of Rh, Ir, Pd, Pt or Au with oxygen or a halogen, so narrow a gap in r²SCAN was typically 45 to 65% narrower than HSE06's, which may itself be too wide."]}, "run_times": {"this_property": ["Our DFT code, r²SCAN single point (20 atoms, 36 k-points): 10 s on 4 vCPUs (AMD EPYC).", "Our DFT code, HSE06 single point with band energies (20 atoms, 64 k-points, bands at 4 k-points): 2.7 min on 16 vCPUs (AMD EPYC).", "Our DFT code, r²SCAN single point with band energies (20 atoms, 90 k-points, bands at 4 k-points): 15 s on 4 vCPUs (AMD EPYC).", "Our DFT code, r²SCAN DFPT Γ-point phonons, permittivity and Born charges with their ground state (20 atoms, 96 k-points, further k-points of its own for the field's response): 1.7 min on 16 vCPUs (AMD EPYC).", "Our DFT code, r²SCAN DFPT Γ-point phonons with their ground state (20 atoms, 392 k-points): 3.8 min on 16 vCPUs (AMD EPYC).", "pydefect, finite-size charge corrections, 12 runs: 2 to 4 s each on 4 vCPUs (AMD EPYC), summing to 37 s.", "Its runs, timed or not, include those on the perfect crystal, and any on an element, but not those behind its hull of competing phases."]}}